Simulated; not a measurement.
{"formula": "C7H10AgClN2O4", "space_group": "P-1", "property": "refractive index and optical absorption", "method": {"name": "r²SCAN+rVV10 by independent particles, moved to HSE06's gap, without excitons, local fields, phonons or spin–orbit coupling", "program": "dft", "known_error": "In our tests on three crystals of molecules or rare-gas atoms the refractive index was 6 to 9% too high, partly because their relaxed cells are denser than the measured ones."}, "notes": ["Local fields, which are strong in a molecule or a molecular ion, would lower the index most along its bonds, and can halve the birefringence, though they hardly changed a carbonate's.", "The onsets rest on HSE06's gap, which is too narrow in such crystals, and leave out excitons, which lower a real edge and so take back much of that error, or reverse it. In our two tests, that gap lay 0.3 and 0.4 eV above the measured edge of absorption.", "Coordinates of k are in the reciprocal axes of the conventional cell.", "The remaining notes are on the crystal's structure and ground state.", "r²SCAN+rVV10 puts Cu's and Ag's filled d levels too high, so such a compound's gap is typically 0.6 to 1.1 eV too narrow, and can close."], "structure": {"cell": {"a": 7.916, "b": 7.931, "c": 8.328, "alpha": 97.84, "beta": 96.15, "gamma": 111.38}, "sites": [["Ag", "2i", 0.113, 0.4159, 0.0871], ["C", "2i", 0.0689, 0.8817, 0.6858], ["C", "2i", 0.0762, 0.9289, 0.1888], ["C", "2i", 0.0884, 0.0829, 0.3], ["C", "2i", 0.2358, 0.0031, 0.7794], ["C", "2i", 0.2395, 0.1563, 0.8835], ["C", "2i", 0.2436, 0.8878, 0.1691], ["C", "2i", 0.2957, 0.8011, 0.3087], ["O", "2i", 0.2201, 0.4227, 0.6063], ["O", "2i", 0.3288, 0.6242, 0.8663], ["O", "2i", 0.4364, 0.7266, 0.6281], ["O", "2i", 0.472, 0.4925, 0.2605], ["N", "2i", 0.0865, 0.1887, 0.9007], ["N", "2i", 0.1545, 0.6165, 0.3046], ["H", "2i", 0.0615, 0.7604, 0.6029], ["H", "2i", 0.0315, 0.6239, 0.3221], ["H", "2i", 0.1958, 0.5642, 0.3998], ["H", "2i", 0.2208, 0.1746, 0.3714], ["H", "2i", 0.2203, 0.7962, 0.0511], ["H", "2i", 0.3155, 0.8919, 0.4268], ["H", "2i", 0.3598, 0.9769, 0.7728], ["H", "2i", 0.3587, 1.0165, 0.1702], ["H", "2i", 0.367, 0.2565, 0.9571], ["H", "2i", 0.4247, 0.7839, 0.2986], ["Cl", "2i", 0.3796, 0.5705, 0.7106]], "relaxed_in": "r²SCAN+rVV10", "starting_structure": "a measured one from the Crystallography Open Database"}, "values": {"refractive_index_at_long_wavelengths": 1.74, "electronic_permittivity": 3.02, "refractive_index_at_589_nm": 1.77, "refractive_index_at_589_nm_by_polarisation": {"at 30° from c": 1.64, "at 60° from b": 1.83, "at 22° from a": 1.84}, "birefringence_at_long_wavelengths": 0.176, "birefringence_at_589_nm": 0.194, "abbe_number": 33, "onset_of_direct_absorption_at_1_per_μm_eV": 4.13, "onset_above_band_gap_eV": 0.08, "onset_of_direct_absorption_at_10_per_μm_eV": 5.51, "direct_absorption_at_589_nm_per_μm": 0, "efficiency_of_an_ideal_solar_cell_0.5_μm_thick_by_direct_absorption_percent": 0.0}, "ground_state": {"method": "r²SCAN+rVV10", "program": "dft", "energy_above_hull_meV_per_atom": 535, "magnetic_order": "none"}, "notes_on_the_results": {"notes": ["Every transition is moved up by 1.13 eV, which makes the least direct gap 4.13 eV, as in HSE06. The band gap in HSE06 is 4.05 eV, and without phonons nothing is absorbed between the two.", "The transition across r²SCAN+rVV10's least direct gap, at the zone-boundary point k = (0, 0.5, −0.5), is forbidden or nearly so: its Kane energy 2|p|²/m is under 0.01 eV. The first transition at that point whose mean Kane energy is 1 eV or more lies 1.40 eV higher.", "Some polarisation reaches 1 per μm at 4.13 eV, and each has done so by 4.93 eV. But they don't all reach it at once until 5.55 eV.", "Up to 11 eV, the mean ε₂, smoothed by 0.1 eV, has 6 peaks, of which the lowest in energy and the most prominent are 0.41 at 4.9 eV, 2.9 at 5.7 eV, 3.6 at 6.3 eV and 2.5 at 8.0 eV."]}, "run_times": {"this_property": ["HSE06 single point with band energies (50 atoms, 3×3×3 k-mesh, bands at 7 k-points): 29 s on 32 vCPUs (Intel Xeon).", "r²SCAN+rVV10 single point with independent-particle optics (50 atoms, 48 k-points, 216 bands, k·p interpolation between the k-points): 47 s on 16 vCPUs (AMD EPYC).", "r²SCAN+rVV10 single point with independent-particle optics (50 atoms, 48 k-points, 1 k-point for the optics, 70 empty bands): 26 s on 16 vCPUs (AMD EPYC).", "Together these used 35 vCPU-minutes."]}}